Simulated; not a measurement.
{"formula": "V4Rh3Pt2", "space_group": "C2/m", "property": "electric field gradients and quadrupole couplings", "method": {"name": "r²SCAN", "program": "dft", "known_error": "These runs use the DFT code's usual PAW data, as the ground state did."}, "notes": ["The gradients are for atoms at rest. Vzz is the tensor's principal value of largest size. A coupling is the size of eQVzz/h, for the isotope's tabulated quadrupole moment Q (Stone, IAEA, INDC(NDS)-0833, 2021). A site's number counts its element's sites in the structure's order.", "Spin–orbit coupling is left out, which can move the gradients at and beside Pt. In our tests it moved some heavy elements' by next to nothing, and Bi's in Bi₂Se₃ by over half.", "We haven't compared a gradient at Pt with measurement, so the known error doesn't cover it.", "The gradients are those of the magnetic state, whose order, uneven filling of the orbitals or slight distortion can give a site a gradient or an asymmetry that the structure's symmetry forbids. Where it makes a site's atoms differ, the largest is given. An NQR line leaves out the hyperfine field of that order, which would split it.", "The remaining notes are on the crystal's structure and ground state.", "r²SCAN can give a metal moments that are too large, or that the real one lacks, and can choose the wrong order."], "caution": "Some of these results are doubtful; see the notes after them.", "values": {"sites": {"V1": {"Vzz_1e21_V_per_m2": 1.32, "asymmetry": 0.57, "isotope": "51V", "quadrupole_coupling_size_MHz": 1.66, "highest_NQR_line_MHz": 0.343}, "V2": {"Vzz_1e21_V_per_m2": -1.66, "asymmetry": 0.85, "isotope": "51V", "quadrupole_coupling_size_MHz": 2.08, "highest_NQR_line_MHz": 0.412}, "Rh1": {"Vzz_1e21_V_per_m2": 2.31, "asymmetry": 0.36}, "Rh2": {"Vzz_1e21_V_per_m2": 2.31, "asymmetry": 0.77}, "Pt": {"Vzz_1e21_V_per_m2": 9.31, "asymmetry": 0.28, "Vzz_axis": "at 46° to its shortest bond (to V)"}}}, "structure": {"cell": {"a": 8.442, "b": 3.853, "c": 8.037, "beta": 106.72}, "sites": [["V", "4i", 0.0128, 0, 0.3433], ["V", "4i", 0.3343, 0, 0.1102], ["Rh", "2a", 0, 0, 0], ["Rh", "4i", 0.336, 0, 0.4373], ["Pt", "4i", 0.3326, 0, 0.7822]], "relaxed_in": "r²SCAN", "starting_structure": "a calculated one from the Alexandria database"}, "ground_state": {"method": "r²SCAN", "program": "dft", "energy_above_hull_meV_per_atom": 57, "magnetic_order": "antiferromagnetic", "kind_of_order_is_decided_in_this_method": false}, "notes_on_the_results": {"notes": ["By Löwdin's projections in the DFT code, Pt's d orbitals hold 8.87 electrons, and dxy + dx²−y² − (dxz + dyz)/2 − dz² is −0.01, with z along the axis of Vzz. These counts move charge from anions to cations, so they compare only between sites with like neighbours, and to about 0.03 electron. A positive imbalance makes Vzz more positive, but uneven p orbitals, which aren't counted, often outweigh it.", "The gradient at Pt is what is left of large parts that cancel.", "At V1, V2, Rh1 and Rh2, a coarser mesh of k-points may change the gradient by up to a quarter, or by 0.04 × 10²¹ V/m² where it is small.", "Where the asymmetry is near 1, Vzz's sign and axis say little.", "The remaining notes are on the crystal's structure and ground state.", "In its magnetic order, a distortion strains the crystal by up to 0.2% and shifts atoms by up to 0.03 Å, which is averaged out in the structure that is given."]}, "run_times": {"this_property": ["r²SCAN single point with electric field gradients (18 atoms, 864 k-points, spin-polarised): 3.8 min on 60 vCPUs (Intel Xeon).", "r²SCAN single point with electric field gradients on a coarser k-mesh as a check (18 atoms, 378 k-points, spin-polarised): 3.1 min on 16 vCPUs (Intel Xeon).", "r²SCAN single point (18 atoms, 392 k-points, spin-polarised): 3.2 min on 16 vCPUs (AMD EPYC).", "Together these used 5.5 vCPU-hours."]}}